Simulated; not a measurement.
{"formula": "PtS2", "space_group": "Pnma", "property": "electric field gradients and quadrupole couplings", "method": {"name": "r²SCAN", "program": "dft", "known_error": "In our tests on 74 crystals, 83 quadrupole couplings of various elements lay typically 10% from the measured ones, and within 25% four times in five, though small ones can be far off."}, "notes": ["The gradients are for atoms at rest. Vzz is the tensor's principal value of largest size. A coupling is the size of eQVzz/h, for the isotope's tabulated quadrupole moment Q (Stone, IAEA, INDC(NDS)-0833, 2021). A site's number counts its element's sites in the structure's order.", "Spin–orbit coupling is left out, which can move the gradients at and beside Pt. In our tests it moved some heavy elements' by next to nothing, and Bi's in Bi₂Se₃ by over half."], "structure": {"cell": {"a": 10.856, "b": 3.563, "c": 5.787}, "sites": [["Pt", "4c", 0.1366, 0.25, 0.0775], ["S", "4c", 0.235, 0.25, 0.4511], ["S", "4c", 0.4889, 0.25, 0.7278]], "relaxed_in": "r²SCAN", "starting_structure": "a calculated one from the Open Quantum Materials Database"}, "values": {"sites": {"Pt": {"Vzz_1e21_V_per_m2": null}, "S1": {"Vzz_1e21_V_per_m2": -14.8, "asymmetry": 0.3, "Vzz_axis": "at 75° to its shortest bond (to Pt)", "isotope": "33S", "quadrupole_coupling_size_MHz": 24.8, "highest_NQR_line_MHz": 12.6}, "S2": {"Vzz_1e21_V_per_m2": -6.59, "asymmetry": 0.29, "Vzz_axis": "at 58° to its shortest bond (to Pt)", "isotope": "33S", "quadrupole_coupling_size_MHz": 11.1, "highest_NQR_line_MHz": 5.6}}}, "ground_state": {"method": "r²SCAN", "program": "dft", "energy_above_hull_meV_per_atom": 86, "magnetic_order": "none"}, "notes_on_the_results": {"notes": ["In 10²¹ V/m², Vzz comes out as +6.39 (asymmetry 0.30) at Pt. That isn't given as a value, since it's what is left of large parts that cancel, on which our codes have disagreed.", "By Löwdin's projections, S1's p orbital along the axis of Vzz holds 1.70 electrons, and the two across it 1.38 each on average; S2's p orbital along the axis of Vzz holds 1.54 electrons, and the two across it 1.40 each on average. These counts move charge from anions to cations, so they compare only between sites with like neighbours, and to about 0.03 electron. In our tests such counts followed large changes of a gradient, but not always those of about 10%.", "The remaining notes are on the crystal's structure and ground state.", "The crystal lies 86 meV per atom above another structure of this formula, a measured one (COD 1541044) in space group P-3m1.", "At its size, the gap in r²SCAN is typically 20 to 40% too narrow, by our tests, and can be under half the real one."]}, "run_times": {"this_property": ["r²SCAN single point with electric field gradients (12 atoms, 180 k-points): 12 s on 4 vCPUs (Intel Xeon).", "r²SCAN single point (12 atoms, 180 k-points): 33 s on 4 vCPUs (Intel Xeon).", "Together these used 3.0 vCPU-minutes."]}}